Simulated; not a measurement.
{"conductor": "Mo (bcc)", "grain_boundary": "asymmetric 48.9° boundary (1 -4 0)/(-10 -2 7) (Σ51)", "guest": "C", "series": ["One C atom in each repeat of the asymmetric 48.9° boundary (1 -4 0)/(-10 -2 7) (Σ51) of Mo (bcc)"], "method_of_the_energies": "Plane-wave PAW DFT in our DFT code, at 0 K, without vibrations or spin–orbit coupling. The periodic cell has 257 atoms, and two boundaries about 17 Å apart, which an inversion makes alike. r²SCAN relaxed its atoms (to 0.015 eV/Å, on a coarser mesh, and without the program's test for saddles) and its third vector. The energies are single points on a mesh of 16 k-points in the whole zone, in a single layer along the normal, with a Gaussian smearing of 0.15 eV extrapolated to none, and with the search for lower electronic states on. Those in PBEsol and RPBE are on r²SCAN's structures, scaled evenly to each method's own bulk volume. The plane waves fade out smoothly around 540 eV in r²SCAN, 510 eV in PBEsol and 510 eV in RPBE. The segregation energy is the cost of moving the guest to the boundary from the perfect crystal, so a negative one favours the boundary. In the perfect crystal the guest has the lowest of 2 forms that r²SCAN relaxed, in holes that a learned potential proposed or in an atom's place. That cell is fixed, and has 144 sites and 64 k-points. Any of the host's atoms that are gained or lost count at the bulk's energy. The clean boundary has the same cutoffs and k-points.", "method_of_the_resistance": "Landauer transmission at zero bias between two semi-infinite perfect crystals, from plane-wave PAW DFT in our DFT code, in r²SCAN, PBEsol and LAK (the meta-GGA of Lebeda, Aschebrock and Kümmel), all on one structure. The junction's potential comes from a slab of 364 atoms, with about 15 Å or more of each crystal, k-points that span 38 Å or more, a Gaussian smearing of 0.1 eV and no search for lower electronic states. Each crystal's potential comes from a bulk run of its own. The plane waves fade out smoothly around 540 eV in r²SCAN, 510 eV in PBEsol and 570 eV in LAK. The conductance per area, G, is averaged over the electrons' energies at 300 K, with the atoms at rest, and is summed over 42 inequivalent k-points in r²SCAN, on a fixed mesh of 10×8. With G₁ and G₂ the perfect crystals' ballistic conductances, the specific resistance is 1/G − (1/G₁ + 1/G₂)/2, a formula that takes the arriving electrons' directions to be randomised. 1 fΩ m² is 10⁻¹⁵ Ω m². The junction is one boundary of the periodic cell, cut midway to the next on each side, and not relaxed again. The program's second, refined self-consistent run was left out.", "structure_found_by": "The clean boundary is the lowest that r²SCAN relaxed after a search on learned potentials. The learned potential PET-MAD relaxed one C atom in each of 209 of the boundary's holes, which gave 123 unlike sites that lie within 4 Å of its plane and beside a disturbed atom. This series takes that potential's three lowest, and others spread evenly over its ranks. This one was number 77 from the lowest, and r²SCAN relaxed it, with no annealing. The guests repeat with the cell.", "tests": "For three lone O and C atoms at such boundaries in Ru and Cu, finer meshes at the boundary changed the segregation energy by at most 0.025 eV (2.5%). A finer sum over k-points, with 15 Å of each crystal in place of 11, changed the added resistance by at most 3% of itself. Thicker grains weren't tested with a guest. Without one, grains about 1.7 times as thick changed the resistance by 7% in MoSi2, by 4% in Cu and by under 2% in seven other conductors. On 15 ordered grain boundaries in 11 conductors, 25 Å of each crystal in the slab changed the resistance by at most 0.5%. As a second code, SIESTA with TBtrans repeated 21 of our smaller general boundaries and faults in PBEsol, on the same structures and by the same formula. Of those, 9 had guests, and all were drawn at random. Our DFT code's whole resistance differed from SIESTA's by a median 0.9%, and by at most 19%.", "lab_check": "We found no usable measurement of what a known amount of an impurity adds to a boundary's resistance. On elemental metals' clean boundaries this method missed its lab check, as in earlier studies, since real polycrystals resisted up to several times as much. These energies haven't been compared with measurements.", "geometry": {"chosen": "At random, from the boundaries with unlike planes on the two sides that fit a small periodic cell, are turned by over 15° and lie over 10° from a symmetric one, leaving out those near Σ3 to Σ11. It stands for a general boundary, but isn't a draw from a real film's.", "lower grain": {"plane": "(1 -4 0)", "along_x": "[0 0 -1]"}, "upper grain": {"plane": "(-10 -2 7)", "along_x": "[-1 -2 -2]"}, "disorientation_deg": 48.9, "that_smallest_equivalent_rotation's_axis_from_the_boundary's_normal_deg": 46, "sigma": 51, "largest_strain_of_either_grain_in_the_plane_percent": 0.0, "r²SCAN_lattice_constants_A": [3.151, 3.151, 3.151]}, "guests_per_nm2": 0.81, "segregation_energy_eV": {"r²SCAN": -0.77, "PBEsol": -0.71, "RPBE": -0.7}, "resistance": {"r²SCAN": {"specific_resistance_fOhm_m2": 1.07, "conductance_per_fOhm_m2": 0.529, "perfect_crystal's_ballistic_conductance_per_fOhm_m2": {"lower grain": 1.24, "upper grain": 1.18}, "percent_of_channels_reflected": {"lower grain": 57.5, "upper grain": 55.3}, "percent_that_must_reflect_for_want_of_a_channel_at_the_same_wavevector_of_this_cell": {"lower grain": 9.0, "upper grain": 4.0}, "change_in_the_resistance_on_every_other_k_point_percent": 0.4}, "PBEsol": {"specific_resistance_fOhm_m2": 1.02, "conductance_per_fOhm_m2": 0.5505, "perfect_crystal's_ballistic_conductance_per_fOhm_m2": {"lower grain": 1.28, "upper grain": 1.22}, "percent_of_channels_reflected": {"lower grain": 57.1, "upper grain": 55.0}, "percent_that_must_reflect_for_want_of_a_channel_at_the_same_wavevector_of_this_cell": {"lower grain": 9.0, "upper grain": 4.0}, "change_in_the_resistance_on_every_other_k_point_percent": 0.9}, "LAK": {"specific_resistance_fOhm_m2": 1.12, "conductance_per_fOhm_m2": 0.5052, "perfect_crystal's_ballistic_conductance_per_fOhm_m2": {"lower grain": 1.2, "upper grain": 1.14}, "percent_of_channels_reflected": {"lower grain": 57.7, "upper grain": 55.7}, "percent_that_must_reflect_for_want_of_a_channel_at_the_same_wavevector_of_this_cell": {"lower grain": 9.0, "upper grain": 4.0}, "change_in_the_resistance_on_every_other_k_point_percent": 0.3}}, "its_range_across_methods_as_percent_of_their_mean": 9.8, "resistivity_that_one_such_boundary_across_a_line_every_10_nm_would_add_uOhm_cm": {"r²SCAN": 10.7, "PBEsol": 10.2, "LAK": 11.2}, "the_clean_boundary": {"r²SCAN_energy_J_m2": 2.24, "specific_resistance_fOhm_m2": {"r²SCAN": 1.02, "PBEsol": 0.982, "LAK": 1.07}}, "added_resistance": {"fOhm_m2": {"r²SCAN": 0.047, "PBEsol": 0.036, "LAK": 0.057}, "as_percent_of_the_clean": {"r²SCAN": 4.6, "PBEsol": 3.7, "LAK": 5.4}, "agreement": "Every method has the resistance rise.", "fOhm_m2_on_every_other_k_point": {"r²SCAN": 0.045, "PBEsol": 0.033, "LAK": 0.054}}, "the_boundary": {"about": "In r²SCAN, against the perfect crystal with as many atoms. An atom is disturbed if its dozen or so nearest neighbours lie, as a root mean square, over 0.27 Å from their places on either side. Those counts, the distances and the holes are of the host's atoms alone. A guest's neighbours reach to 1.25 times its shortest bond to another element, allowing for the atoms' sizes.", "guests": [{"height_over_the_boundary's_plane_A": -1.9, "neighbours_A": [["Mo", 1.98], ["Mo", 2.03], ["Mo", 2.12], ["Mo", 2.12], ["Mo", 2.12]], "Voronoi_volume_A3": 11.7, "Bader_charge_e": -1.41}], "the_guest_in_the_bulk": {"sort": "an added atom", "neighbours_A": [["Mo", 1.95], ["Mo", 1.95], ["Mo", 2.18], ["Mo", 2.18], ["Mo", 2.18], ["Mo", 2.18]], "Voronoi_volume_A3": 9.2, "Bader_charge_e": -1.56}, "farthest_that_a_host_atom_moved_A": 0.74, "with_the_guests": {"repeat's_area_A2": 122.8, "excess_volume_A3_per_A2": 0.32, "disturbed_atoms_per_nm2": 35.8, "thickness_of_their_layer_A": 6.8, "change_in_pairs_within_3.8_A_per_nm2": {"Mo–Mo": -13.0}, "shortest_distances_A": {"Mo–Mo": {"here": 2.42, "in_the_bulk": 2.73}}, "roomiest_hole's_distance_to_its_atoms_A": {"here": 2.26, "in_the_bulk": 1.76}}, "clean": {"repeat's_area_A2": 122.8, "excess_volume_A3_per_A2": 0.25, "disturbed_atoms_per_nm2": 34.2, "thickness_of_their_layer_A": 6.2, "change_in_pairs_within_3.8_A_per_nm2": {"Mo–Mo": -9.0}, "shortest_distances_A": {"Mo–Mo": {"here": 2.43, "in_the_bulk": 2.73}}, "roomiest_hole's_distance_to_its_atoms_A": {"here": 2.2, "in_the_bulk": 1.76}}}, "structure": {"repeat_in_the_plane_A": [[9.4523, 0.0, 0.0], [0.0, 12.991, 0.0]], "lower_crystal": {"fills_the_heights_below_A": 0.0, "vectors_A": [[-3.1508, 0.0, 0.0], [0.0, -12.991, 0.0], [1.5754, -4.9671, 0.3821]], "atoms_A": [["Mo", 5.514, 8.979, -0.191]]}, "atoms_between_A": [["Mo", 3.94, 4.014, 0.186], ["Mo", 0.789, 4.013, 0.197], ["Mo", 7.088, 4.013, 0.197], ["Mo", 8.662, 12.035, 0.569], ["Mo", 5.512, 12.036, 0.571], ["Mo", 2.365, 12.036, 0.572], ["Mo", 0.784, 7.069, 0.945], ["Mo", 3.933, 7.068, 0.951], ["Mo", 7.085, 7.06, 0.972], ["Mo", 2.364, 2.106, 1.335], ["Mo", 5.513, 2.102, 1.346], ["Mo", 8.659, 2.102, 1.356], ["Mo", 0.781, 10.13, 1.689], ["Mo", 3.933, 10.122, 1.707], ["Mo", 7.084, 10.119, 1.721], ["Mo", 2.366, 5.161, 2.084], ["Mo", 5.519, 5.155, 2.122], ["Mo", 8.662, 5.157, 2.129], ["Mo", 0.78, 0.198, 2.468], ["Mo", 7.086, 0.191, 2.488], ["Mo", 3.939, 0.189, 2.496], ["Mo", 2.357, 8.21, 2.862], ["Mo", 8.67, 8.213, 2.864], ["Mo", 5.521, 8.197, 2.884], ["Mo", 3.939, 3.254, 3.239], ["Mo", 7.086, 3.252, 3.26], ["Mo", 0.777, 3.246, 3.263], ["Mo", 8.642, 11.278, 3.598], ["Mo", 2.333, 11.284, 3.605], ["Mo", 5.513, 11.277, 3.623], ["Mo", 0.78, 6.298, 3.991], ["Mo", 3.96, 6.305, 4.018], ["Mo", 7.091, 6.287, 4.077], ["Mo", 2.351, 1.352, 4.382], ["Mo", 5.515, 1.336, 4.391], ["Mo", 8.655, 1.34, 4.415], ["Mo", 0.791, 9.368, 4.691], ["Mo", 3.919, 9.378, 4.742], ["Mo", 7.08, 9.324, 4.751], ["Mo", 2.375, 4.41, 5.064], ["Mo", 5.523, 4.417, 5.195], ["Mo", 8.649, 4.403, 5.216], ["Mo", 0.75, 12.472, 5.468], ["Mo", 7.073, 12.46, 5.541], ["Mo", 3.917, 12.357, 5.572], ["Mo", 2.393, 7.421, 5.874], ["Mo", 8.639, 7.449, 5.937], ["Mo", 5.556, 7.409, 6.041], ["Mo", 3.984, 2.451, 6.219], ["Mo", 7.082, 2.458, 6.256], ["Mo", 0.684, 2.482, 6.341], ["C", 3.638, 10.485, 6.535], ["Mo", 8.638, 10.519, 6.54], ["Mo", 5.663, 10.498, 6.653], ["Mo", 0.849, 5.642, 6.987], ["Mo", 3.974, 5.633, 7.132], ["Mo", 1.893, 11.047, 7.288], ["Mo", 7.176, 5.518, 7.303], ["Mo", 2.475, 0.667, 7.447], ["Mo", 5.504, 0.639, 7.562], ["Mo", 0.87, 8.629, 7.569], ["Mo", 8.778, 0.415, 7.655], ["Mo", 3.864, 8.723, 7.689], ["Mo", 2.411, 3.621, 7.827], ["Mo", 7.035, 8.596, 7.947], ["Mo", 5.395, 3.594, 8.144], ["Mo", 6.786, 11.568, 8.513], ["Mo", 7.856, 2.728, 8.74], ["Mo", 8.977, 7.229, 9.049], ["Mo", 9.018, 10.469, 9.138], ["Mo", 0.274, 4.725, 9.288], ["Mo", 0.946, 2.132, 9.415], ["Mo", 2.559, 7.121, 9.498], ["Mo", 1.519, 12.508, 9.578], ["Mo", 2.13, 9.824, 9.706], ["Mo", 3.695, 1.828, 9.802], ["Mo", 4.172, 12.21, 9.89], ["Mo", 5.258, 6.829, 9.957], ["Mo", 3.176, 4.559, 9.965], ["Mo", 4.811, 9.505, 10.039], ["Mo", 6.309, 1.417, 10.426], ["Mo", 5.82, 4.158, 10.535], ["Mo", 7.363, 9.098, 10.794], ["Mo", 6.875, 11.781, 10.918], ["Mo", 7.766, 6.323, 11.012], ["Mo", 8.374, 3.677, 11.176], ["Mo", 8.882, 1.009, 11.216], ["Mo", 0.513, 8.641, 11.447], ["Mo", 0.039, 11.369, 11.484], ["Mo", 1.023, 6.021, 11.572], ["Mo", 1.578, 3.319, 11.763], ["Mo", 2.121, 0.678, 11.872], ["Mo", 2.681, 10.979, 11.986], ["Mo", 3.188, 8.266, 12.029], ["Mo", 3.678, 5.677, 12.19], ["Mo", 4.214, 2.934, 12.34], ["Mo", 4.709, 0.3, 12.412], ["Mo", 5.244, 10.583, 12.579], ["Mo", 5.757, 7.928, 12.653], ["Mo", 6.279, 5.26, 12.881], ["Mo", 6.803, 2.551, 13.002], ["Mo", 7.338, 12.908, 13.164], ["Mo", 7.885, 10.177, 13.288], ["Mo", 8.392, 7.539, 13.363], ["Mo", 8.924, 4.85, 13.522], ["Mo", -0.002, 2.178, 13.647], ["Mo", 0.536, 12.504, 13.792], ["Mo", 1.075, 9.801, 13.885], ["Mo", 1.573, 7.148, 13.992], ["Mo", 2.102, 4.485, 14.13], ["Mo", 2.63, 1.806, 14.266], ["Mo", 3.164, 12.115, 14.384], ["Mo", 3.678, 9.435, 14.499], ["Mo", 4.197, 6.782, 14.626], ["Mo", 4.717, 4.109, 14.763], ["Mo", 5.24, 1.43, 14.902], ["Mo", 5.768, 11.746, 15.014], ["Mo", 6.291, 9.063, 15.137], ["Mo", 6.824, 6.398, 15.268], ["Mo", 7.349, 3.717, 15.42], ["Mo", 7.878, 1.046, 15.555], ["Mo", 8.404, 11.351, 15.669], ["Mo", 8.935, 8.675, 15.801], ["Mo", 0.002, 6.012, 15.918], ["Mo", 0.525, 3.342, 16.064], ["Mo", 1.055, 0.665, 16.184], ["Mo", 1.576, 10.973, 16.305], ["Mo", 2.104, 8.295, 16.426], ["Mo", 2.624, 5.628, 16.556]], "upper_crystal": {"fills_the_heights_above_A": 16.62, "vectors_A": [[9.4523, 0.0, 0.0], [0.0, 12.991, 0.0], [0.5251, -2.6746, 0.1274]], "atoms_A": [["Mo", 2.624, 5.628, 16.556]]}}, "run_times": ["relaxations of the guest in the boundary's holes, on the learned potential PET-MAD (257 atoms): 922 s on 32 vCPUs (AMD EPYC).", "r²SCAN relaxation of the boundary with its guest, in our DFT code (257 atoms): 26 s on one H200.", "r²SCAN single points of the grains' perfect crystals, in our DFT code, 2 runs (1 atoms): 8 to 14 s each on one H200.", "r²SCAN relaxation of the clean boundary, in our DFT code (255 atoms): 17 s on one H200.", "relaxations of the guest in the perfect crystal's holes, on the learned potential PET-MAD (145 atoms): 44 s on 32 vCPUs (AMD EPYC).", "r²SCAN relaxation of the guest in the perfect crystal, in our DFT code, 2 runs (144 to 145 atoms): 14 to 24 s each on one H200.", "r²SCAN single point of the perfect supercell, in our DFT code, 2 runs (144 atoms): 8 to 79 s each on one H200.", "r²SCAN single point of the guest in the perfect crystal, in our DFT code (145 atoms): 89 s on one H200.", "PBEsol relaxation of the bulk, in our DFT code (1 atoms): 7 s on 16 vCPUs (AMD EPYC).", "PBEsol single point of the guest in the perfect crystal, in our DFT code (145 atoms): 55 s on one H200.", "PBEsol single point of the perfect supercell, in our DFT code (144 atoms): 38 s on one H200.", "RPBE relaxation of the bulk, in our DFT code (1 atoms): 9 s on 16 vCPUs (AMD EPYC).", "RPBE single point of the guest in the perfect crystal, in our DFT code (145 atoms): 60 s on one H100.", "RPBE single point of the perfect supercell, in our DFT code (144 atoms): 38 s on one H200.", "r²SCAN single point of the bicrystal with its guests, in our DFT code (257 atoms): 164 s on one H200.", "PBEsol single point of the bicrystal with its guests, in our DFT code (257 atoms): 78 s on one H200.", "PBEsol single points of the grains' perfect crystals, in our DFT code (1 atoms): 10 s on one H200.", "RPBE single point of the bicrystal with its guests, in our DFT code (257 atoms): 80 s on one H200.", "RPBE single points of the grains' perfect crystals, in our DFT code (1 atoms): 11 s on one H200.", "r²SCAN single point of the bicrystal, in our DFT code (255 atoms): 132 s on one H200.", "PBEsol single point of the bicrystal, in our DFT code (255 atoms): 97 s on one H200.", "RPBE single point of the bicrystal, in our DFT code (255 atoms): 71 s on one H200.", "r²SCAN transmission in our DFT code, 2 runs (363 to 364 atoms): 348 to 380 s each on one H200.", "PBEsol transmission in our DFT code, 2 runs (363 to 364 atoms): 322 to 339 s each on one H200.", "LAK transmission in our DFT code, 2 runs (363 to 364 atoms): 388 to 389 s each on one H200.", "r²SCAN relaxation of the boundary with its guests taken out again, in our DFT code (255 atoms): 23 s on one H200."]}